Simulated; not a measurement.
{"formula": "Mg3In4Bi5", "space_group": "C2/m", "property": "plasma frequency and Fermi velocity", "method": {"name": "r²SCAN+rVV10", "program": "The DFT code and BoltzTraP2 26.3.1", "known_error": "In our tests on 28 metals, its plasma frequencies missed the measured ones by 13% in the median and were mostly too high, most of all in the magnets Fe and FeSn, at 1.7 and 2.6 times the measured."}, "notes": ["BoltzTraP2 interpolated the bands from 2522 irreducible k-points. The sums over the Fermi surface are at 300 K, without spin–orbit coupling. The plasma frequency is Drude's, unscreened. All electrons are taken to have one mean free path λ, which isn't calculated. Correlations that make electrons heavier are left out."], "values": {"plasma_frequency_eV": 3.59, "rms_fermi_velocity_1e5_m_per_s": 6.26, "resistivity_times_mean_free_path_1e-16_ohm_m2": 26.0, "lowest_plasma_frequency_eV": 3.02, "highest_plasma_frequency_eV": 4.24, "resistivity_times_mean_free_path_along_best_axis_1e-16_ohm_m2": 19.8, "resistivity_times_mean_free_path_along_worst_axis_1e-16_ohm_m2": 34.6}, "structure": {"cell": {"a": 17.728, "b": 5.547, "c": 7.424, "beta": 110}, "sites": [["Mg", "2a", 0, 0, 0], ["Mg", "4i", 0.2357, 0, 0.6246], ["In", "4i", 0.3388, 0, 0.0683], ["In", "4i", 0.4011, 0, 0.5432], ["Bi", "2b", 0, 0.5, 0], ["Bi", "4i", 0.0764, 0, 0.68], ["Bi", "4i", 0.1923, 0, 0.2004]], "relaxed_in": "r²SCAN+rVV10", "starting_structure": "a calculated one from the Alexandria database"}, "ground_state": {"method": "r²SCAN+rVV10", "program": "dft", "energy_above_hull_meV_per_atom": 113, "magnetic_order": "none"}, "notes_on_the_results": {"notes": ["The plasma frequency is 4.24 eV along b, 3.40 along c and 3.02 normal to the bc plane, with a root mean square of 3.59. On their own k-mesh, these sums have 0.36 states per eV and atom at the Fermi level.", "The resistivity times λ is 19.8 × 10⁻¹⁶ Ω m² along b, 27.8 along c and 34.6 normal to the bc plane, with a harmonic mean of 26.0.", "The remaining notes are on the crystal's structure and ground state.", "The crystal's relaxation began in space group P-1 with 12 atoms in the primitive cell, and ended within 0.03 Å of the higher symmetry of space group C2/m."]}, "run_times": {"this_property": ["r²SCAN+rVV10 single point with band energies, 8 runs (12 atoms, 144 k-points): from 30 s (bands at 320 k-points) to 95 s (bands at 1,261 k-points) on 16 vCPUs (Intel Xeon), summing to 6.8 min.", "BoltzTraP2, band interpolation and Boltzmann transport, 4 runs (12 atoms, 7 bands): from 5 s (126 irreducible k-points) to 36 s (2,522 irreducible k-points) on 4 vCPUs (AMD EPYC), summing to 59 s.", "Together these used 1.9 vCPU-hours."]}}